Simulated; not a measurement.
{"formula": "NdPtSn", "space_group": "P-62m", "property": "surface energy and work function", "of": {"face": "(1 1 -2 1)", "terminations": ["PtSn, with Nd at 0.50 Å beneath it as cut", "2 Pt, with 2 Nd at 0.25 Å beneath it as cut"]}, "method": {"name": "r²SCAN on a slab", "program": "our DFT code", "known_error": "In our r²SCAN tests, work functions were 0.2 eV too low on average and up to 0.7 (37 faces of 16 crystals), and five elements' mean surface energies within 21% of measurement; compounds' are untested."}, "notes": ["The surface stress is rough: in our test on one face of a metal, it went from 0.8 to 1.9 N/m with the mesh and the thickness.", "The cut breaks 12.2 Nd–Sn (3.29 to 3.42 Å), 9.5 Nd–Pt (3.09 to 3.12 Å), 6.8 Pt–Sn (2.82 to 2.89 Å) and 2.7 Sn–Sn (3.33 Å) bonds per nm², for the two new faces together.", "The slab's two sides differ, so its energy and stress are their means, and any pair of numbers is in the order of the terminations.", "The slab is bare and stoichiometric. A learned potential (PET-OMat) chose its cut and starting positions, from which r²SCAN relaxed it, with its middle held. A reconstruction may have been missed, and no other thickness was tried.", "The values leave out spin–orbit coupling.", "The remaining notes are on the crystal's structure and ground state.", "Nd is calculated as trivalent, with its 4f electrons held in the core, so their moment and levels are left out. Its PAW file is pslibrary's, regenerated with an added f projector that was set by agreement with VASP.", "The ground state's values with spin–orbit coupling are our DFT code's without it, plus the changes that VASP finds in r²SCAN, since our DFT code can't add it with our PAW files that hold 4f electrons in the core."], "structure": {"cell": {"a": 7.605, "c": 4.13}, "sites": [["Nd", "3f", 0.4098, 0, 0], ["Pt", "1a", 0, 0, 0], ["Pt", "2d", "1/3", "2/3", 0.5], ["Sn", "3g", 0.7472, 0, 0.5]], "relaxed_in": "r²SCAN", "starting_structure": "a calculated one from the Materials Project", "slab": {"atoms": 36, "thickness_A": 11.2, "surface_cell": {"a": 8.65, "b": 8.65, "gamma": 99.1}}}, "values": {"mean_surface_energy_J_per_m2": 1.05, "work_function_eV": [4.07, 3.44], "mean_tensile_surface_stress_averaged_over_directions_N_per_m": 1.6, "outer_atoms_move_out_from_slab_middle_A": [{"Pt": -0.24, "Sn": 0.03}, {"Pt": -0.28}]}, "ground_state": {"method": "r²SCAN", "program": "our DFT code", "energy_above_hull_meV_per_atom": 0, "magnetic_order_without_4f_moments": "none"}, "run_times": {"this_property": ["The learned potential PET-OMat, first guess at the structure, which DFT may not use (9 atoms): 8 s on 4 vCPUs (AMD EPYC).", "The learned potential PET-OMat, screening and relaxations of candidate slabs, 3 runs (at most 112 atoms): from 18 s (1 face) to 4.2 min (10 faces) on 16 vCPUs, summing to 5.2 min.", "Our DFT code, r²SCAN relaxation in a fixed cell, 3 runs (cell with vacuum): from 28 s (18 atoms, 45 k-points, 5 steps) to 71 s (36 atoms, 25 k-points, 5 steps) on 16 vCPUs (AMD EPYC), summing to 2.1 min.", "Our DFT code, r²SCAN single point, 3 runs (cell with vacuum): from 38 s (18 atoms, 112 k-points) to 75 s (36 atoms, 49 k-points) on 16 vCPUs (AMD EPYC), summing to 2.5 min.", "Our DFT code, r²SCAN single point, 3 runs (9 atoms): from 30 s (1,024 k-points) to 2.5 min (1,176 k-points) on 4 vCPUs (AMD EPYC), summing to 5.4 min.", "Together these used 3.0 vCPU-hours.", "These runs were for 3 cuts of its faces together."]}}